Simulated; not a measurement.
{"title": "The residual resistivity of RuSi (CsCl type) with Ru on sites of Si, 2.8 for each 100 of all its sites, which is 6% of its Si sites", "composition, at.%": {"Si": 47.2, "Ru": 52.8}, "the perfect crystal": "RuSi (CsCl type), Pm-3m (221)", "series": ["The residual resistivity of RuSi (CsCl type) with Ru on sites of Si", "The residual resistivity of RuSi (CsCl type) with defects, about 3 for each 100 of all the crystal's sites", "The residual resistivity of silicides with the other element on sites of Si, about 3 for each 100 of all the crystal's sites"], "method": "The Kubo–Greenwood formula, summed by our own script on the levels and velocities of plane-wave PAW DFT in VASP 6.6.1, in r²SCAN, PBEsol and LDA, all on structures that PBEsol relaxed at 400 eV on 2×2×2 k-points. Each method has one self-consistent run on each cell, on 8 other inequivalent k-points, at 400 eV, with a Gaussian smearing of 0.1 eV and the PBE PAW datasets Si and Ru. The runs have no spin, and no moments were tried. A periodic cell conducts perfectly by itself, so each one's conductivity, as a mean over directions, was summed with an added scattering rate η of 0.1 to 0.5 eV (a Lorentzian's half width), and fitted to 1/(ρ + aη) + cη. The result is the cells' mean ρ, and the extrapolation is our own. The atoms are at rest, so it leaves out phonons, as well as grain boundaries, surfaces, spin–orbit coupling and localisation beyond the cell.", "structures found by": "Three supercells of different shapes each had 106 Si and 106 Ru sites. In each, 6 random Si atoms were replaced by Ru. Each cell was shaken and relaxed on the learned potential PET-MAD, and PBEsol then relaxed its atoms and its cell. The disorder is frozen in, and wasn't annealed. We didn't calculate whether the crystal would hold so much, or would hold it in this form, so a real film may instead have other defects, clusters or a second phase.", "our tests": "We compared about 680 of our results with about 3 defects for each 100 sites, in PBEsol, with the dilute limit by another method and program, which they needn't match exactly. In hosts with ample carriers, about 530 defects with no spin gave a median of 0.99 times that limit, with four fifths between 0.78 and 1.22 times, and all between 0.3 and 2.5. Another 70 weak scatterers, whose limit is under 5 µΩ·cm, gave 0.8 to 2.3 times, and 34 that were run with spin 0.2 to 1.9. In semimetals and other hosts with few carriers, 46 gave 0.1 to 3.3 times. That leaves out the cases that we call unresolved and ten whose guests lay in another place, and no larger amount was compared. The functionals share these errors, so their spread is no bound on them.", "lab check": "This method narrowly passed its lab check on crystals. r²SCAN (or PBEsol, for three with moments) was off by a factor of 1.32 on average, where our limit for passing is 1.35, against the measured residual resistivities of 21 crystals with 2 to 26% of vacancies or solutes. It gave 0.6 to 1.3 times the measured value, but 3.5 times for one nitride whose perfect crystal is unstable. It put in the right order all ten pairs that differ only in amount, and whose measured values differ by over 20%. None had interstitials or exchanged atoms, and none was of NiAl, TiN, Ru, Mo, Rh or Ir.", "doubts": ["Some of these results are doubtful; see the notes after them."], "results": {"r²SCAN": {"the residual resistivity, in µΩ·cm": 83.0, "the same from each cell alone, µΩ·cm": [67.6, 116, 65.7], "the same from η of 0.2 to 0.6 eV, µΩ·cm": 93.9, "the same for the perfect crystal, which should give zero, µΩ·cm": 2.0, "states at the Fermi level, per eV and atom": 0.19, "the perfect crystal's states there": 0.12}, "PBEsol": {"the residual resistivity, in µΩ·cm": 82.9, "the same from each cell alone, µΩ·cm": [79.8, 110, 59.5], "the same from η of 0.2 to 0.6 eV, µΩ·cm": 92.0, "the same for the perfect crystal, which should give zero, µΩ·cm": 1.7, "states at the Fermi level, per eV and atom": 0.25, "the perfect crystal's states there": 0.14}, "LDA": {"the residual resistivity, in µΩ·cm": 79.5, "the same from each cell alone, µΩ·cm": [76.5, 101, 61.2], "the same from η of 0.2 to 0.6 eV, µΩ·cm": 87.8, "the same for the perfect crystal, which should give zero, µΩ·cm": 1.7, "states at the Fermi level, per eV and atom": 0.26, "the perfect crystal's states there": 0.14}}, "the methods' range, as % of their mean": 4, "the resistivity over the number of defects for each 100 of all the sites, µΩ·cm": {"r²SCAN": 29, "PBEsol": 29, "LDA": 28}, "each element's rough share of the states at the Fermi level within the atoms' spheres, in r²SCAN, %": {"Si": 12, "Ru": 88}, "the relaxed cells, in PBEsol": {"density, g/cm³": 8.89, "the perfect crystal's density, g/cm³": 8.67, "swelling over the perfect crystal with as many sites, % by volume (unsure by 0.5 points or more)": 0.6, "the largest principal strain of any cell against the perfect crystal, at equal volumes, % (unsure by up to 2 points)": 0.9, "rms move of the atoms from their sites, Å": 0.1, "shortest and typical distance from an atom of the first element to the nearest of the second, Å": {"Si–Si": [2.74, 2.89], "Si–Ru": [2.31, 2.48], "Ru–Ru": [2.44, 2.87]}}, "the first cell": {"vectors, Å": [[-0.009, -11.699, 5.833], [2.922, -5.838, -11.648], [14.62, 2.932, 2.908]], "atoms, Å": [["Si", 4.27, -10.27, -7.38], ["Si", 4.39, -16.1, -4.35], ["Si", 4.38, -13.2, -4.37], ["Si", 4.4, -13.13, -1.45], ["Si", 4.28, -10.35, -4.26], ["Si", 4.33, -10.23, -1.42], ["Si", 4.37, -10.21, 1.45], ["Si", 4.42, -10.24, 4.38], ["Si", 4.52, -7.26, -4.55], ["Si", 4.37, -7.31, -1.45], ["Si", 4.37, -7.29, 1.45], ["Si", 4.37, -7.32, 4.38], ["Si", 4.38, -4.38, -7.33], ["Si", 4.31, -4.32, -4.35], ["Si", 4.39, -4.39, -1.45], ["Si", 4.41, -4.4, 1.48], ["Si", 7.33, -10.2, -7.14], ["Si", 4.38, -13.12, 1.44], ["Si", 4.39, -1.45, -1.44], ["Si", 4.37, -1.51, 1.48], ["Si", 7.29, -16.07, -4.37], ["Si", 7.29, -13.07, -4.36], ["Si", 7.3, -13.11, -1.45], ["Si", 7.29, -10.18, -1.53], ["Si", 7.31, -10.21, 1.49], ["Si", 7.07, -7.39, -7.05], ["Si", 7.28, -7.32, -1.55], ["Si", 7.3, -7.28, 1.44], ["Si", 7.31, -7.37, 4.37], ["Si", 10.25, -13.13, -4.36], ["Si", 7.41, -4.33, -7.3], ["Si", 7.33, -4.37, -4.3], ["Si", 7.3, -4.38, -1.47], ["Si", 7.29, -4.37, 1.47], ["Si", 7.37, -4.4, 4.33], ["Si", 7.28, -13.13, 1.46], ["Si", 7.31, -1.4, -1.46], ["Si", 7.31, -1.49, 1.46], ["Si", 10.26, -7.21, -7.32], ["Si", 10.23, -4.39, -10.17], ["Si", 10.23, -13.19, -1.45], ["Si", 10.26, -10.24, -4.35], ["Si", 10.24, -10.22, -1.44], ["Si", 10.23, -10.22, 1.45], ["Si", 10.17, -10.23, 4.37], ["Si", 10.24, -7.27, -4.34], ["Si", 10.23, -7.28, -1.44], ["Si", 10.22, -7.29, 1.44], ["Si", 10.24, -7.3, 4.37], ["Si", 13.19, -13.12, -4.36], ["Si", 10.23, -4.36, -4.42], ["Si", 10.2, -4.38, -1.48], ["Si", 10.22, -4.38, 1.44], ["Si", 10.26, -4.38, 4.37], ["Si", 10.24, -1.44, -4.37], ["Si", 10.25, -1.46, -1.45], ["Si", 10.27, -1.49, 1.45], ["Si", 13.19, -7.3, -7.27], ["Si", 10.27, 1.46, 1.45], ["Si", 13.16, -13.14, -1.45], ["Si", 13.16, -10.21, -4.37], ["Si", 13.16, -10.22, -1.46], ["Si", 13.13, -10.21, 1.45], ["Si", 13.13, -10.21, 4.37], ["Si", 13.17, -7.32, -4.36], ["Si", 13.14, -7.29, -1.46], ["Si", 13.15, -7.3, 1.46], ["Si", 13.16, -7.3, 4.37], ["Si", 13.17, -7.32, 7.29], ["Si", 13.11, -4.37, -7.28], ["Si", 13.16, -4.38, -4.37], ["Si", 13.13, -4.39, -1.46], ["Si", 13.14, -4.39, 1.47], ["Si", 13.17, -4.39, 4.36], ["Si", 16.09, -10.24, -4.36], ["Si", 13.15, -1.44, -4.37], ["Si", 13.21, -1.46, -1.46], ["Si", 13.16, -1.45, 1.46], ["Si", 13.17, -1.46, 4.37], ["Si", 13.16, 1.48, 1.47], ["Si", 16.08, -4.37, -7.28], ["Si", 16.08, -13.15, -1.44], ["Si", 16.07, -10.24, -1.46], ["Si", 16.05, -10.22, 1.46], ["Si", 1.45, -13.2, 1.47], ["Si", 16.05, -7.3, -4.36], ["Si", 16.04, -7.3, -1.44], ["Si", 1.44, -10.22, -1.46], ["Si", 1.45, -10.25, 1.47], ["Si", 1.47, -10.25, 4.38], ["Si", 16.12, -4.38, -4.38], ["Si", 16.07, -4.34, -1.46], ["Si", 1.45, -7.32, -1.45], ["Si", 1.47, -7.31, 1.48], ["Si", 4.39, -13.18, -7.28], ["Si", 16.06, -1.44, -4.33], ["Si", 1.47, -4.4, -1.53], ["Si", 1.47, -4.39, 1.44], ["Si", 1.46, -1.46, -1.42], ["Si", 4.4, -7.31, -10.1], ["Ru", 0.01, -5.87, 2.9], ["Ru", 0.01, -0.01, 0.0], ["Ru", 2.91, -14.64, -5.82], ["Ru", 2.91, -14.62, -2.9], ["Ru", 2.89, -11.73, -5.82], ["Ru", 2.88, -11.73, -2.89], ["Ru", 2.89, -11.67, 0.01], ["Ru", 2.92, -11.7, 2.92], ["Ru", 4.5, -7.29, -7.11], ["Ru", 2.91, -8.78, -8.76], ["Ru", 2.75, -8.8, -5.82], ["Ru", 2.84, -8.8, -2.89], ["Ru", 2.9, -8.77, 0.02], ["Ru", 2.92, -8.79, 2.92], ["Ru", 2.9, -5.82, -8.76], ["Ru", 2.9, -5.79, -5.86], ["Ru", 2.94, -5.9, -2.89], ["Ru", 2.92, -5.86, 0.0], ["Ru", 2.93, -5.87, 2.92], ["Ru", 2.94, -2.85, -5.85], ["Ru", 2.94, -2.88, -2.88], ["Ru", 2.93, -2.94, 0.0], ["Ru", 2.93, -0.04, 0.0], ["Ru", 5.83, -14.68, -5.83], ["Ru", 5.84, -14.61, -2.91], ["Ru", 7.33, -10.07, -4.49], ["Ru", 5.82, -11.83, -5.81], ["Ru", 5.82, -11.7, -2.89], ["Ru", 5.84, -11.6, 0.0], ["Ru", 7.3, -10.22, 4.41], ["Ru", 5.82, -11.7, 2.89], ["Ru", 5.87, -8.83, -8.76], ["Ru", 7.18, -7.53, -4.62], ["Ru", 5.5, -9.12, -5.79], ["Ru", 5.7, -8.79, -2.87], ["Ru", 5.83, -8.72, 0.0], ["Ru", 5.82, -8.74, 2.89], ["Ru", 5.8, -8.75, 5.86], ["Ru", 5.88, -5.81, -8.75], ["Ru", 5.87, -5.51, -5.81], ["Ru", 5.81, -5.82, -2.91], ["Ru", 5.84, -5.83, 0.0], ["Ru", 5.85, -5.85, 2.93], ["Ru", 5.85, -2.77, -5.83], ["Ru", 5.85, -2.9, -2.9], ["Ru", 5.85, -2.92, 0.0], ["Ru", 5.85, -2.93, 2.93], ["Ru", 5.82, -0.03, 0.01], ["Ru", 8.74, -14.55, -2.95], ["Ru", 8.85, -11.72, -5.82], ["Ru", 8.79, -11.68, -2.88], ["Ru", 8.77, -11.66, 0.01], ["Ru", 8.79, -11.7, 2.89], ["Ru", 9.08, -8.76, -5.83], ["Ru", 8.86, -8.75, -2.88], ["Ru", 8.76, -8.74, 0.0], ["Ru", 8.79, -8.73, 2.88], ["Ru", 8.8, -8.74, 5.86], ["Ru", 10.21, -4.39, -7.31], ["Ru", 8.75, -5.86, -8.8], ["Ru", 8.78, -5.82, -5.78], ["Ru", 8.75, -5.84, -2.9], ["Ru", 8.75, -5.83, 0.0], ["Ru", 8.78, -5.84, 2.91], ["Ru", 8.75, -2.86, -5.8], ["Ru", 8.76, -2.9, -2.92], ["Ru", 8.77, -2.92, -0.01], ["Ru", 8.8, -2.92, 2.9], ["Ru", 8.81, -0.03, 0.03], ["Ru", 11.73, -14.57, -2.94], ["Ru", 11.74, -11.68, -5.83], ["Ru", 11.71, -11.67, -2.91], ["Ru", 11.7, -11.67, 0.0], ["Ru", 11.68, -11.68, 2.92], ["Ru", 11.83, -8.76, -5.84], ["Ru", 11.73, -8.76, -2.9], ["Ru", 11.69, -8.76, 0.0], ["Ru", 11.68, -8.75, 2.92], ["Ru", 11.7, -8.77, 5.83], ["Ru", 11.75, -5.86, -8.77], ["Ru", 11.74, -5.85, -5.8], ["Ru", 11.66, -5.83, -2.91], ["Ru", 11.67, -5.84, 0.0], ["Ru", 11.69, -5.84, 2.92], ["Ru", 11.72, -5.85, 5.83], ["Ru", 11.72, -2.88, -5.81], ["Ru", 11.68, -2.91, -2.91], ["Ru", 11.69, -2.93, 0.0], ["Ru", 11.71, -2.92, 2.91], ["Ru", 11.7, 0.01, 0.0], ["Ru", 11.71, 0.0, 2.91], ["Ru", 14.63, -14.61, -2.9], ["Ru", 14.62, -11.69, -2.91], ["Ru", 14.61, -11.68, 0.0], ["Ru", 14.57, -11.65, 2.89], ["Ru", 14.69, -8.77, -5.82], ["Ru", 14.62, -8.77, -2.91], ["Ru", 14.6, -8.76, 0.0], ["Ru", 14.6, -8.76, 2.91], ["Ru", 14.62, -8.76, 5.83], ["Ru", 14.63, -5.83, -5.83], ["Ru", 14.54, -5.84, -2.91], ["Ru", 14.57, -5.84, 0.01], ["Ru", 14.61, -5.85, 2.92], ["Ru", 14.63, -5.85, 5.83], ["Ru", 14.61, -2.91, -5.83], ["Ru", 1.46, -4.37, -4.36], ["Ru", 14.58, -2.94, -2.93], ["Ru", 14.59, -2.95, 0.02], ["Ru", 14.62, -2.93, 2.91], ["Ru", 14.58, 0.06, 0.03], ["Ru", 14.63, -0.01, 2.91]]}, "notes_on_the_results": {"doubts": ["In r²SCAN and PBEsol the cells differ so much that the value is over 15% unsure."]}, "run_times": ["relaxations with the learned potential PET-MAD, and not DFT, 4 runs (212 atoms): 35 to 43 s each on 4 vCPUs (AMD EPYC, Intel Xeon).", "PBEsol relaxation, in VASP, 6 runs (212 atoms): 320 to 4,518 s each on 32 vCPUs (AMD EPYC).", "r²SCAN single point with optical matrix elements, in VASP, 6 runs (212 atoms): 1,211 to 2,882 s each on 32 vCPUs (AMD EPYC).", "PBEsol single point with optical matrix elements, in VASP, 6 runs (212 atoms): 935 to 2,229 s each on 32 vCPUs (AMD EPYC).", "LDA single point with optical matrix elements, in VASP, 6 runs (212 atoms): 882 to 1,849 s each on 32 vCPUs (AMD EPYC, Intel Xeon)."]}